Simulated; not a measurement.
{"formula": "Pb3VBr8", "space_group": "R-3m", "property": "effective masses", "method": {"name": "r²SCAN+U+rVV10 without spin–orbit coupling or phonons, as the bare bands' conductivity masses, averaged over each edge's carriers at 300 K", "program": "The DFT code and BoltzTraP2 26.3.1", "known_error": "We have no test on magnets, whose masses depend strongly on the functional and the U."}, "notes": ["A carrier's mass is the harmonic mean over directions.", "The distance to the next band is the least at one k-point, among the states within 0.1 eV of the edge.", "The masses are averaged over magnetic domains.", "Spin–orbit coupling on its heavy atoms can change the masses markedly.", "The moments are held in their order, which a real crystal may have lost at 300 K. Another order, even of nearly the same energy, can halve or double a heavy mass.", "These masses can depend strongly on the U, and with the same U two codes differed by a quarter in one of our tests. Real carriers in such a crystal may hop as small polarons, which are left out.", "The remaining notes are on the crystal's structure and ground state.", "In our tests on five chlorides and bromides, the gap in r²SCAN with a U was up to 1.5 eV too narrow.", "With spin–orbit coupling a gap in r²SCAN+U+rVV10 is usually too narrow, so it needn't be nearer the real one than the gap without.", "r²SCAN+U+rVV10 can choose the wrong magnetic order, or give one to a crystal that really has none."], "caution": "The crystal's structure or ground state is in some doubt; see the notes after the results.", "values": {"electron_mass_mₑ": 0.75, "electron_masses_by_direction_mₑ": {"in the ab plane": 0.51, "along c": 23}, "electron_density_of_states_mass_mₑ": 1.4, "effective_density_of_conduction_states_at_300_K_per_cm3": 4.3e+19, "distance_to_the_next_conduction_band_of_its_spin_eV": 0.27, "hole_mass_mₑ": 2.9, "hole_masses_by_direction_mₑ": {"in the ab plane": 2.2, "along c": 6.1}, "hole_density_of_states_mass_mₑ": 3.6, "effective_density_of_valence_states_at_300_K_per_cm3": 1.7e+20, "distance_to_the_next_valence_band_of_its_spin_eV": 0.04}, "structure": {"cell": {"a": 8.537, "c": 18.977}, "sites": [["Pb", "9d", 0.5, 0, 0.5], ["V", "3b", 0, 0, 0.5], ["Br", "6c", 0, 0, 0.2569], ["Br", "18h", 0.1487, 0.8513, 0.5826]], "relaxed_in": "r²SCAN+U+rVV10 (U = 1 eV on V)", "starting_structure": "a calculated one from the Alexandria database"}, "ground_state": {"method": "r²SCAN+U+rVV10", "program": "dft", "energy_above_hull_meV_per_atom": 54, "magnetic_order": "antiferromagnetic", "kind_of_order_is_decided_in_this_method": false}, "notes_on_the_results": {"notes": ["The magnetic cell is twice as large as the crystal's primitive cell. That folds the bands, so the next band can be the same one, brought from another wavevector.", "The remaining notes are on the crystal's structure and ground state.", "The magnetic order is undecided, since the lowest states are too close to rank with confidence. The spins lie 8.0 Å or more apart and hardly couple, so they would be paramagnetic at all but the lowest temperatures.", "The gap depends on the order: in r²SCAN+U+rVV10 and on the same k-points, another state, with a net moment of 3.0 μB per formula unit, has a gap that is 0.06 eV narrower."]}, "run_times": {"this_property": ["r²SCAN+U+rVV10 single point with band energies, 5 runs (24 atoms, 64 k-points, spin-polarised): from 17 s (bands at 25 k-points) to 3.5 min (bands at 320 k-points) on 16 vCPUs, summing to 7.4 min.", "BoltzTraP2, band interpolation and Boltzmann transport (24 atoms, 14 bands, 426 irreducible k-points): 3 s on 4 vCPUs (Intel Xeon).", "Together these used 2.0 vCPU-hours."]}}